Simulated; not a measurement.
{"film": "amorphous InGaZnO₄", "defect": "one added H", "method": "Plane-wave PAW DFT in VASP 6.6.1, with the potentials In_d, Ga_d_GW, Zn, O and H, at 450 eV, in a periodic amorphous cell of about 72 metal atoms, made self-consistent at the one k-point (¼, ¼, ¼). Each run begins with a rough one in PBEsol, which in a charged cell gives a BRMIX warning, as it starts from neutral atoms. Every run is a single point at a structure that r²SCAN relaxed in our DFT code, in a cell that a learned potential had quenched. A defect's structure is a minimum from a search about one site. It needn't be the lowest there, nor its charge the stable one. The cell has one defect for about 100 O, and a uniform background cancels any charge. Its O are matched to the perfect film's by the least movement, which also names any vacant site, and a distance from the defect is from the nearest of that site and its H. r²SCAN and LAK are meta-GGAs, and HSE06 is a screened hybrid. A shift is a core electron's binding energy, as XPS sees it, less its element's mean in the perfect cell. An initial-state shift has no hole, and is that of the depth of r²SCAN's 1s level, for the metals too. A shift with the hole comes from the cost in total energy of taking an electron from one atom's O 1s, In 3d, Ga 2p or Zn 2p shell and out of the cell, while the valence electrons relax, without spin, and the atoms and the other core electrons are held. That cost less the 1s level's depth is set against its mean over eight O, or two atoms of that metal, drawn at random from the perfect cell, and the difference is added to the initial-state shift. A defect's cell is aligned with the perfect one on the levels of the half of the atoms that lie furthest from the defect. The atoms described are any hydroxyl's O, the nearest metal to any H on metal and, where electrons are trapped, the nearby metal or pair of metals whose spheres gain most s electrons in r²SCAN. Beside an H, those must also match the metals that hold the electrons in our DFT code. If that leaves no O or no metal, the most changed one is added, which is that within 4 Å whose 1s level the defect moves most, up or down. In, Ga and Zn count as bonded to O within 2.65, 2.35 and 2.5 Å, and to H within 2.45, 2.2 and 2.25, and H to O within 1.3.", "film's_making": "The film is modelled by 8 cubic, periodic and stoichiometric cells of 168 atoms, with no surface and no hydrogen of their own. A learned potential cooled each from a melt, at 10 K/ps from 1,900 to 700 K, at no pressure. r²SCAN relaxed the cells to zero pressure, though a cube keeps a shear stress of about 1 GPa, and aged them: it put a vacancy (neutral, and +2) or a proton at each O, or a hydride beside each metal atom, relaxed, undid that and relaxed again, and kept any form that was over 0.04 eV lower with no O–O or metal–metal bond. A wider search can still find lower ones. A sputtered or ALD film isn't made so, and its structure may differ.", "known_errors": "An initial-state shift can have the wrong sign beside a defect: in our first 450 or so defects, r²SCAN's hole added 0.4 to 1.0 eV at a hydroxyl, and took 0.3 to 1.0 eV from a metal with trapped electrons, 0.2 ± 0.1 from a hydride's metal and 0.1 ± 0.2 from an O beside a vacancy. Beside a charged defect that was alone, with no free carriers, the shifts would be roughly 0.2 eV higher for each positive charge and lower for each negative one, which can be 100% of them, and that isn't added. The few drawn atoms leave the zero of the shifts with a hole unsure by about 0.04 eV, or 8% of a shift of 0.5 eV. In five defects' cells, a cutoff of 600 eV or four k-points moved r²SCAN's shifts by at most 0.01 eV, or 2% of their mean size. Between gases, such shifts were within about 5% of those of PySCF with all electrons, though each metal had only two or three gases. No larger cell was tried, and no second code has repeated a film.", "lab_check": "Against hydroxyls' measured O 1s shifts in eight crystalline hydroxides and oxyhydroxides, r²SCAN's were 14% (0.16 eV) off on average, mostly too small, which passes our bar of 25%. LAK's and HSE06's were 12% off. In amorphous InGaZnO₄, ZnGa₂O₄ and ZnAl₂O₄, seven separations of O 1s from a metal's line, less the same in that metal's own oxide, were 92% (0.23 eV) off in r²SCAN, which misses that bar, though the sources themselves scatter by 0.1 to 0.3 eV. The shifts of metal–metal bonds in GaSe and InSe had the right sign and were 33% too small, but are too few for a test. No shift at a vacancy or a hydride was checked.", "series": "XPS shifts: added H atoms in amorphous InGaZnO₄", "cell": {"name": "cell 1, site 98", "atoms_with_no_defect": "In24 Ga24 Zn24 O96", "side_Å": 12.93, "film's_density_g/cm³": 5.84}, "charge": "−1", "hydrogen_is": "a hydroxyl", "atoms_within_4_Å_of_the_defect_or_described_below,_by_their_numbers_in_this_cell,_xyz_in_Å": "H 168: 0.00 0.00 0.00; O 112: 0.06 -0.97 -0.16; O 159: -1.18 1.21 0.26; Zn 59: -0.33 -1.19 1.95; Ga 42: -2.02 -0.80 -0.78; Ga 39: 1.82 -1.49 -0.83; Ga 35: -0.34 2.44 -0.79; O 78: 0.80 1.68 -2.00; O 98: -2.16 -1.45 1.07; O 166: -1.58 -0.06 -2.45; Zn 63: 0.24 0.03 -2.93; In 14: 2.31 -0.02 1.88; Ga 41: -2.10 1.41 1.83; O 126: 1.25 -1.56 -2.53; O 151: -1.06 0.44 3.04; O 115: 3.19 -0.19 -1.00; O 119: 2.69 2.01 0.99; O 139: 2.02 -3.06 0.13; O 163: -3.71 0.12 -0.97; O 160: 0.53 3.86 0.04; In 12: 2.87 1.71 -2.01; O 113: -2.77 -2.51 -1.40", "about_this_form": ["In r²SCAN this form's highest filled level lies over the conduction edge or within 0.3 eV of it, so in a larger cell the band may take its electrons.", "Its H is bonded as at charge +1, and metals nearby trap the two further electrons. Except in Ga-rich films with no In, such forms nearly always lie over their site's form at +1 in HSE06, even with the Fermi level at the conduction edge."], "atoms": [{"line": "O 1s of atom 112", "is": "a hydroxyl's O", "neighbours_(and_how_many_O_each_metal_has)": "Ga at 1.96 Å (4 O), Zn at 2.16 Å (4 O), Ga at 2.17 Å (5 O); H at 0.984 Å", "from_the_defect_Å": 0.98, "in_the_perfect_film": "Ga at 1.85 Å (4 O), Zn at 1.93 Å (4 O), In at 2.01 Å (5 O)", "moved_from_there_Å": 1.46, "initial-state_shift_in_r²SCAN_eV": 0.69, "of_which_the_change_from_the_perfect_film_eV": 0.78, "shift_with_the_hole_eV": {"r²SCAN": 1.03, "LAK": 1.1, "HSE06": 0.97}}, {"line": "In 3d of atom 14", "is": "a metal with a share of the trapped electrons", "neighbours": "O at 2.15, 2.25, 2.29 and 2.31 Å; nearest metal Zn at 2.88 Å", "from_the_defect_Å": 2.98, "in_the_perfect_film": "O at 2.01, 2.05, 2.14, 2.15 and 2.18 Å; nearest metal In at 3.07 Å", "moved_from_there_Å": 0.31, "s_electrons_gained_in_r²SCAN": 0.21, "initial-state_shift_in_r²SCAN_eV": -0.17, "of_which_the_change_from_the_perfect_film_eV": -0.04, "shift_with_the_hole_eV": {"r²SCAN": -0.91, "LAK": -0.92, "HSE06": -1.05}}], "other_atoms_within_4_Å": {"columns": "the atom (and its neighbours), its distance from the defect in Å, its initial-state shift in r²SCAN, and the change in that from the perfect film, in eV", "rows": ["O 159 (Ga2, was Ga3) 1.71 0.01 -0.04", "Zn 59 (4 O) 2.31 0.32 0.57", "Ga 42 (5 O) 2.31 0.08 0.08", "Ga 39 (4 O) 2.49 0.11 0.24", "Ga 35 (4 O) 2.59 -0.06 -0.03", "O 78 (InGaZn) 2.73 0.07 0.01", "O 98 (InGa2Zn, was InGaZn) 2.81 -0.11 -0.11", "O 166 (InGaZn) 2.92 -0.52 -0.01", "Zn 63 (4 O) 2.94 -0.59 -0.09", "Ga 41 (4 O) 3.12 -0.07 -0.02", "O 126 (GaZn2) 3.23 -0.67 -0.47", "O 151 (In2GaZn) 3.25 0.31 -0.04", "O 115 (InGa2) 3.35 0.42 -0.07", "O 119 (In2Ga) 3.50 -0.30 -0.32", "O 139 (Ga2Zn) 3.67 0.03 0.14", "O 163 (In2GaZn) 3.83 -0.26 0.05", "O 160 (InGa2) 3.89 0.14 -0.04", "In 12 (5 O) 3.90 0.11 -0.04", "O 113 (InGa2Zn) 4.00 -0.05 0.13"]}, "initial-state_shifts_in_r²SCAN_of_the_cell's_95_O_other_than_a_hydroxyl's": {"mean_change_from_the_perfect_film_of_the_12_within_4_Å_eV": -0.06, "greatest_eV": {"here": 0.93, "at_the_same_sites_in_the_perfect_film": 0.9}, "number_over_+0.8_eV": {"here": 1, "at_the_same_sites_in_the_perfect_film": 1}}, "rough_addition_to_the_shifts_beside_the_defect_if_it_were_alone,_with_no_background_or_free_carriers,_as_a_point_charge_in_the_film's_calculated_static_permittivity_eV": -0.2, "mean_seconds_for_one_hole_on_16_vCPUs,_with_the_last_two_starting_from_r²SCAN's_orbitals": {"the start in PBEsol": 231, "r²SCAN": 434, "LAK": 582, "HSE06": 2768}, "run_times": ["r²SCAN ground state, with core levels and field gradients, in VASP, 2 runs (168 to 169 atoms): 577 to 836 s each on 16 vCPUs (AMD EPYC).", "single points with a core hole in r²SCAN, then LAK, then HSE06, in VASP, 2 runs (169 atoms): 3,950 to 4,081 s each on 16 vCPUs (AMD EPYC).", "LAK ground state, with core levels and field gradients, in VASP (169 atoms): 680 s on 16 vCPUs (Intel Xeon).", "HSE06 ground state, with core levels and field gradients, in VASP (169 atoms): 3,196 s on 16 vCPUs (AMD EPYC)."]}